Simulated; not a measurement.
{"formula": "V3Cr3As2", "space_group": "R32", "property": "magnetic ordering temperature, exchange couplings and magnons", "method": {"name": "r²SCAN linear response, with a classical Monte Carlo", "program": "The DFT code and UppASD 6.0.2"}, "notes": ["The spins are turned slightly, with all the electrons free to relax, and the energy is mapped on E = −Σ J e·e over pairs of unit vectors, so a positive J favours parallel spins.", "The Curie–Weiss temperature is much rougher than an ordering temperature, and can have the wrong sign where couplings compete.", "A coupling's neighbours are the number of such pairs that an atom of its first site has, on average.", "The remaining notes are on the crystal's structure and ground state.", "r²SCAN puts the magnetic metals Cr, Fe and Co too low in energy beside many of their compounds, so one that has been made can seem unstable, most of all where that element is among its competing phases."], "caution": "Some of these results are doubtful; see the notes after them.", "values": {"curie_temperature_K": 110, "mean_field_temperature_K": 245, "curie_weiss_temperature_K": -505, "model_keeps_the_order": true, "magnon_bandwidth_meV": 381, "spin_wave_stiffness_meV_Å2": 1250, "exchange_stiffness_pJ_per_m": 5.0, "mean_spins_with_what_they_induce_μB": {"V": 0.44, "Cr": 0.77}, "chief_couplings": [{"pair": "V–Cr", "distance_Å": 2.31, "neighbours": 2, "spins": "opposed", "J_meV": -25.1}, {"pair": "V–Cr", "distance_Å": 2.82, "neighbours": 2, "spins": "opposed", "J_meV": -9.9}, {"pair": "V–Cr", "distance_Å": 2.84, "neighbours": 2, "spins": "opposed", "J_meV": -8.6}, {"pair": "V–V", "distance_Å": 2.82, "neighbours": 2, "spins": "parallel", "J_meV": -8.1}, {"pair": "V–V", "distance_Å": 2.84, "neighbours": 2, "spins": "parallel", "J_meV": -6.6}, {"pair": "Cr–Cr", "distance_Å": 2.83, "neighbours": 2, "spins": "parallel", "J_meV": -7.2}, {"pair": "Cr–Cr", "distance_Å": 2.85, "neighbours": 2, "spins": "parallel", "J_meV": -8.0}]}, "structure": {"cell": {"a": 6.535, "c": 8.025}, "sites": [["V", "9d", 0.2489, 0, 0], ["Cr", "9e", 0.7484, 0, 0.5], ["As", "6c", 0, 0, 0.253]], "relaxed_in": "r²SCAN", "starting_structure": "a calculated one, made by putting other elements into a structure from the Materials Project or the Crystallography Open Database and relaxing it with the learned potential PET-OMat"}, "ground_state": {"method": "r²SCAN", "program": "dft", "energy_above_hull_meV_per_atom": 130, "magnetic_order": "ferrimagnetic"}, "notes_on_the_results": {"notes": ["In this calculation it is a metal.", "All of one atom's couplings add up to: V +69.6, Cr +56.5 meV. In such a sum each counts as positive where it favours this order. The model fades them out between 12 and 24 Å, and each sum is of the faded ones, though the chief couplings are given whole. In the model, parallel spins lie 102 meV per spin above this order, with the structure held.", "In the model this order is stable against every small turn, so no spiral, canting or other order lies lower.", "Moments this small change their size as they turn, which the model leaves out, so the temperatures may be wrong by a factor of two or more. Couplings that oppose this order cancel 52% of those that favour it. The Monte Carlo's figure is sensitive to errors in that share. In a ferrimagnet the Curie–Weiss temperature describes only the susceptibility far above the transition, and says little about the transition itself.", "The magnons are from linear spin-wave theory without anisotropy. Their stiffness is the geometric mean of three principal values that run from 1100 to 1300 meV Å². The higher magnons would be broadened by the electrons' spin flips. The model holds these small moments at a fixed size, so its magnons may be far off.", "The response is on a k-mesh of 864 points, with a smearing of 0.1 eV.", "A metal's distant couplings converge slowly. In our test on 142 metals of up to 16 atoms, by the force theorem, a k-mesh 1.5 times as fine, with the couplings faded out by 36 Å, changed the mean-field temperature by a median 1%. It changed those stiffnesses and magnon speeds that we would give as values by a median 3%, and one in ten by over 14%, and it reversed the order's stability against small turns in 9 of the metals.", "The remaining notes are on the crystal's structure and ground state.", "DFT often gives a metal weak moments that the real one lacks, so this one's may not be real."]}, "run_times": {"this_property": ["r²SCAN single point (8 atoms, 128 k-points, spin-polarised, light settings): 12 s on 4 vCPUs (AMD EPYC).", "r²SCAN single point with exchange couplings (8 atoms, 864 k-points, spin-polarised): 19 min on 8 vCPUs (Intel Xeon).", "UppASD, classical Heisenberg Monte Carlo temperature scan with the model's ground state and spin waves (6 spins and 10,566 couplings per cell, supercells of some thousands of spins): 12 min on 4 vCPUs (AMD EPYC).", "Together these used 3.3 vCPU-hours."]}}